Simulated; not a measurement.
{"formula": "MnIBr2", "space_group": "Cm", "property": "magnetic ground state among collinear orders", "method": {"name": "r²SCAN+U+rVV10 (U = 1.7 eV on Mn)", "program": "dft", "known_error": "On oxides and halides with a U in our tests, it told rightly whether a magnet has a net moment or is an antiferromagnet in 158 of 184, missed measured ordered moments by 0.3 μB on average, and gave an order to 10 of 11 that really have none. Its competing phases and elements may have used any of our builds. Put on one zero, their energies agreed within 0.13 meV per atom in nine of ten, but about one magnetic run in fifty ended in another state."}, "notes": ["The moments are spins alone, and a site's is that within a sphere whose radius is about 0.4 of its atom's shortest bond.", "A label such as Br1 counts that element's sites, in the structure's order.", "The values with spin–orbit coupling rest on a further run, with no atom moved and the spins started along c. All the others leave it out.", "The polarisation is averaged over about 0.1 eV."], "caution": "Some of these results are doubtful; see the notes after them.", "values": {"magnetic_order": "ferromagnetic", "kind_of_order_is_decided_in_this_method": true, "net_moment_μB_per_formula_unit": 4.0, "magnetisation_T": 0.39, "site_moments_μB": {"Mn": 4.2, "I": -0.26, "Br1": -0.06, "Br3": -0.05}, "spin_polarisation_at_fermi_level_percent": 100, "whole_band_gap_of_the_insulating_spin_eV": 3.35, "with_spin_orbit": {"sizes_of_spin_moments_μB": {"Mn": 4.21, "I": 0.24}, "net_spin_moment_μB_per_formula_unit": 4.06}, "without_it_on_the_same_k_points": {"sizes_of_spin_moments_μB": {"Mn": 4.2, "I": 0.26}, "net_spin_moment_μB_per_formula_unit": 4.0}, "list_of_orders": [{"order": "parallel spins", "energy_meV_per_magnetic_atom": 0}, {"order": "spins opposed in none of the Mn–Mn pairs at 3.69 Å, half at 3.87 Å and all at 6.41 Å", "energy_meV_per_magnetic_atom": 33}, {"order": "spins opposed in none of the Mn–Mn pairs at 3.69 Å, none at 3.87 Å and all at 6.41 Å", "energy_meV_per_magnetic_atom": 37}, {"order": "spins opposed in all of the Mn–Mn pairs at 3.69 Å, none at 3.87 Å and none at 6.41 Å", "energy_meV_per_magnetic_atom": 38}]}, "structure": {"cell": {"a": 6.594, "b": 11.429, "c": 6.408, "beta": 94.43}, "sites": [["Mn", "4b", 0, 0.1613, 0], ["I", "4b", 0.149, 0.3314, 0.7284], ["Br", "2a", 0.1368, 0, 0.7589], ["Br", "2a", 0.8551, 0, 0.2251], ["Br", "4b", 0.3332, 0.1749, 0.2213]], "relaxed_in": "r²SCAN+U+rVV10 (U = 1.7 eV on Mn)", "starting_structure": "a calculated one from the Alexandria database"}, "ground_state": {"method": "r²SCAN+U+rVV10", "program": "dft", "energy_above_hull_meV_per_atom": 184}, "notes_on_the_results": {"notes": ["By their coarse meshes of k-points, the list's energies can be several meV off.", "This is the lowest state found from 15 collinear starts. The list's distances and energies, per Mn, are from rougher runs with fewer k-points, on the structure relaxed from parallel spins. With the two compared states relaxed and with the full k-points, the best other state (spins opposed in none of the pairs at 3.69 Å, none at 3.87 Å and all at 6.41 Å) lies 29 meV per Mn higher. The list leaves out further states, from +46 up.", "The electrons with a U may settle in several states, and this is the lowest that a search found in this cell.", "It is a half-metal, with its gap in the minority spin.", "The crystal comes out as a metal with its U, which suits insulators: a U favours moments, and an order of charges or orbitals that would open a gap can be missed."]}}